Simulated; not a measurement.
{"title": "Infrared bands before and after a step. Dissociative adsorption, on bare monoclinic HfO₂(-111): SiMe₃Cl dissociates at its bond to Cl", "sort": "dissociative adsorption", "process": "Steps of this sort occur in an inhibitor's adsorption for area-selective deposition. These molecules and this surface are one of many combinations that were calculated for comparison, and need not be a working process.", "equation": "SiMe₃Cl → SiMe₃* + Cl*", "notation": "A star marks what is bound to the surface. Me is methyl.", "surface": "bare monoclinic HfO₂(-111)", "molecules": ["SiMe₃Cl, chlorotrimethylsilane"], "series": [{"series": "on several surfaces: SiMe₃Cl dissociates at its bond to Cl", "what_changes": "the surface", "here": "bare monoclinic HfO₂(-111)"}, {"series": "on bare monoclinic HfO₂(-111): SiMe₃L dissociates at its bond to L", "what_changes": "the ligand L", "here": "Cl"}, {"series": "on bare monoclinic HfO₂(-111): a precursor of Si dissociates at its bond to Cl", "what_changes": "the rest of the precursor", "here": "SiMe₃Cl"}], "method": {"structures": "The slab was cut from the bulk crystal, with 3 trilayers, of which the lowest is held. Its back is bare and relaxed. The cell has r²SCAN+rVV10's own lattice constants. A learned potential (or in a few steps a rule) proposed the step's product, and r²SCAN+rVV10 in our DFT code relaxed it and the surface before the step. Lower forms may exist. The periodic cell is 11.87 by 12.09 Å at 114°, with about 10 Å of vacuum along z. For this record each method relaxed all but the 36 held atoms again, in that same cell, by our quasi-Newton optimiser on VASP's forces, to 0.015 eV/Å unless a doubt says otherwise.", "dft": "Plane-wave PAW DFT in VASP 6.6.1, with a cutoff of 520 eV, the Γ point alone, Gaussian smearing of 0.01 eV, a dipole correction, and no spin unless a note says so. A value is r²SCAN+rVV10's unless it names another method.", "vibrations": "Each method's force constants are from central differences of its forces, at ±0.03 Å, or ±0.015 Å for an H on C, N, O, F or another H. Only the atoms whose positions are listed move: the added and the reacting groups, some other groups whose bond to H the step stretches, shortens or turns, and some of the atoms that hold them. The others are held in place, and atoms that a translation of the slab relates share their constants.", "bands": "A band gathers nearby modes with one assignment, and gives their summed intensity and their mean wavenumber, weighted by the intensities of r²SCAN+rVV10's modes. Another method's modes, and those with every moving H replaced by D, are matched by overlap, and left out where that is poor. Modes under 300 cm⁻¹ aren't given, nor the slab's own, nor most that are dark because like groups move out of phase. A band's coupling is the kinetic energy that the held neighbours would have as free masses, as a share of its own. It's stated from 4%, where the band is less sure, and the band is left out from 8%, or from 30% for a ligand's own motion. Some that are given still lie among the slab's own phonons, and would mix with them.", "assignments": "Our code makes the assignments, by each bond's share of the potential energy and the bends' kinetic energies. Shares are rough for bends, and for bonds in a ring or a bridge, so a name with a share under half is unsure too. “On” lists a group's bonded neighbours, and a dash says nothing of a bond's order. Symmetric and antisymmetric compare a bridge's bonds to like atoms, and otherwise the like bonds of the atom that is named first. A skeletal bend changes the directions of the named atom's bonds to heavy atoms. Its share is scaled down above 1100 cm⁻¹, where such motion is mostly recoil. A force constant is the Cartesian one between the bond's two atoms, along the bond, and not a valence one.", "intensities": "An intensity is the usual double-harmonic one, per mole of cells, for only the named directions of the field. The normal one is from the slope of the whole cell's dipole, so it includes the slab's screening, and is that for a field in the vacuum. The in-plane one sums both directions, from PBEsol's Born charges by perturbation theory, with no dipole correction. These are rough on so few k-points, and what their sum misses zero by is taken off the slab's own heavy atoms.", "anharmonicity": "“With anharmonicity” is an estimate for stretches of H, which takes each bond as a Morse oscillator whose exponent is from DFT's forces at ±0.06 Å, with one exponent for all of a carbon's H. It's rough for hydrogen-bonded groups."}, "known_errors": ["Against 27 measured bands of groups on oxides and nitrides, mostly as powders or films, r²SCAN+rVV10's wavenumbers (with anharmonicity for stretches of H, and otherwise harmonic) are a median 1.5% off, or 27 cm⁻¹, with 11 too high. 25 are within 6%, and the worst is 9% off. Of 24 differences of 20 cm⁻¹ or more between like bands, 19 have the right sign, and their median error is 60%. 2 more measured bands couldn't be matched with a calculated one. 1 hadn't finished, and couldn't turn the verdict. That missed our marks, which were a median of 2.5%, nine in ten within 6%, four signs in five, and differences to 50%.", "Intensities weren't checked on surfaces. In 21 measured bands of 8 small gases, r²SCAN+rVV10's are a median 18% off, and lie between 0.7 and 1.6 times the measured ones, which are themselves unsure by 10 to 20%.", "On 10 structures, letting one more shell of atoms move moved the bands above 1200 cm⁻¹ by a median of under 0.1% (at most 0.9%), and moved or split the lower ones by a median 0.7% (at most 7.4%). The former's intensities of over 10 km/mol changed by a median of under 1% (at most 87%).", "On 10 structures, a cutoff of 800 eV with finer grids (or on a metal a finer k-mesh and semicore shells) moved the bands above 1200 cm⁻¹ by a median 0.4% (at most 0.9%), and moved or split the lower ones by a median 0.2% (at most 2.1%). The former's intensities of over 10 km/mol changed by a median 3% (at most 25%).", "Wavenumbers are unscaled, and are for this one structure at rest, with its periodic images moving in phase. Overtones, Fermi resonances, line widths, temperature, other conformers and sites, and coupling to groups that are held are all left out."], "after_the_step": {"moving_atoms": "Hf₃SiC₃H₉OCl", "modes_given": "28 of 54", "bands": [{"assignment": "antisymmetric C–H stretch of CH₃ on Si", "at": "C110 C114 C118", "modes": 5, "harmonic_per_cm": {"r²SCAN+rVV10": 3091, "rev-vdW-DF2": 3009, "PBEsol": 3030}, "range_per_cm": [3078, 3112], "by_field_per_cm": {"normal": 3086, "in_plane": 3093}, "with_anharmonicity_per_cm": 2963, "harmonic_with_D_per_cm": 2286, "normal_intensity_km_per_mol": {"r²SCAN+rVV10": 9.4, "rev-vdW-DF2": 8.8, "PBEsol": 4.1}, "in_plane_intensity_km_per_mol": {"PBEsol": 23}, "bond_Å": {"r²SCAN+rVV10": 1.094, "rev-vdW-DF2": 1.103, "PBEsol": 1.104}, "force_constant_eV_per_Å2": 30.0}, {"assignment": "C–H stretch of CH₃ on Si", "at": "C118", "modes": 1, "harmonic_per_cm": {"r²SCAN+rVV10": 3057, "rev-vdW-DF2": 2976, "PBEsol": 2991}, "with_anharmonicity_per_cm": 2930, "harmonic_with_D_per_cm": 2250, "normal_intensity_km_per_mol": {"r²SCAN+rVV10": 5.0, "rev-vdW-DF2": 5.0, "PBEsol": 3.4}, "in_plane_intensity_km_per_mol": {"PBEsol": 4.6}, "bond_Å": {"r²SCAN+rVV10": 1.096, "rev-vdW-DF2": 1.104, "PBEsol": 1.106}, "force_constant_eV_per_Å2": 29.8}, {"assignment": "symmetric C–H stretch of CH₃ on Si", "at": "C110 C114", "modes": 2, "harmonic_per_cm": {"r²SCAN+rVV10": 3010, "rev-vdW-DF2": 2936, "PBEsol": 2942}, "range_per_cm": [2999, 3013], "with_anharmonicity_per_cm": 2883, "harmonic_with_D_per_cm": 2162, "normal_intensity_km_per_mol": {"r²SCAN+rVV10": 1.9, "rev-vdW-DF2": 2.0, "PBEsol": 2.0}, "in_plane_intensity_km_per_mol": {"PBEsol": 18}, "bond_Å": {"r²SCAN+rVV10": 1.095, "rev-vdW-DF2": 1.103, "PBEsol": 1.104}, "force_constant_eV_per_Å2": 29.9}, {"assignment": "symmetric C–H stretch of CH₃ on Si", "at": "C118", "modes": 1, "harmonic_per_cm": {"r²SCAN+rVV10": 2960, "rev-vdW-DF2": 2889, "PBEsol": 2894}, "with_anharmonicity_per_cm": 2833, "harmonic_with_D_per_cm": 2136, "normal_intensity_km_per_mol": {"r²SCAN+rVV10": 2.4, "rev-vdW-DF2": 1.8, "PBEsol": 1.3}, "in_plane_intensity_km_per_mol": {"PBEsol": 4.2}, "bond_Å": {"r²SCAN+rVV10": 1.101, "rev-vdW-DF2": 1.109, "PBEsol": 1.111}, "force_constant_eV_per_Å2": 28.4}, {"assignment": "antisymmetric deformation of CH₃ on Si", "at": "C110 C114 C118", "modes": 6, "harmonic_per_cm": {"r²SCAN+rVV10": 1457, "rev-vdW-DF2": 1416, "PBEsol": 1392}, "range_per_cm": [1432, 1463], "harmonic_with_D_per_cm": 1051, "normal_intensity_km_per_mol": {"r²SCAN+rVV10": 4.9, "rev-vdW-DF2": 4.4, "PBEsol": 5.7}, "in_plane_intensity_km_per_mol": {"PBEsol": 5.1}}, {"assignment": "umbrella of CH₃ on Si", "at": "C110 C114 C118", "modes": 3, "harmonic_per_cm": {"r²SCAN+rVV10": 1262, "rev-vdW-DF2": 1235, "PBEsol": 1205}, "range_per_cm": [1256, 1272], "by_field_per_cm": {"normal": 1268, "in_plane": 1261}, "harmonic_with_D_per_cm": 1004, "normal_intensity_km_per_mol": {"r²SCAN+rVV10": 21, "rev-vdW-DF2": 19, "PBEsol": 23}, "in_plane_intensity_km_per_mol": {"PBEsol": 100}}, {"assignment": "Si–O stretch of O on two Hf and Si", "at": "O107", "share_percent": 56, "mixed_with": "skeletal bend at Si on three C and O (20%)", "modes": 1, "harmonic_per_cm": {"r²SCAN+rVV10": 880, "rev-vdW-DF2": 847, "PBEsol": 847}, "harmonic_with_D_per_cm": 865, "normal_intensity_km_per_mol": {"r²SCAN+rVV10": 180, "rev-vdW-DF2": 100, "PBEsol": 160}, "in_plane_intensity_km_per_mol": {"PBEsol": 48}, "bond_Å": {"r²SCAN+rVV10": 1.672, "rev-vdW-DF2": 1.692, "PBEsol": 1.688}, "force_constant_eV_per_Å2": 19.0}, {"assignment": "rock of CH₃ on Si", "at": "C110 C114 C118", "share_percent": 66, "modes": 3, "harmonic_per_cm": {"r²SCAN+rVV10": 855, "rev-vdW-DF2": 837, "PBEsol": 828}, "range_per_cm": [827, 859], "by_field_per_cm": {"normal": 849, "in_plane": 855}, "harmonic_with_D_per_cm": 735, "normal_intensity_km_per_mol": {"r²SCAN+rVV10": 11, "rev-vdW-DF2": 78, "PBEsol": 13}, "in_plane_intensity_km_per_mol": {"PBEsol": 380}}, {"assignment": "rock of CH₃ on Si", "at": "C110 C114 C118", "share_percent": 55, "mixed_with": "antisymmetric Si–C stretch of CH₃ on Si (32%)", "modes": 2, "harmonic_per_cm": {"r²SCAN+rVV10": 753, "rev-vdW-DF2": 739, "PBEsol": 731}, "range_per_cm": [737, 767], "harmonic_with_D_per_cm": 620, "normal_intensity_km_per_mol": {"r²SCAN+rVV10": 0.8, "rev-vdW-DF2": 0.5, "PBEsol": 0.6}, "in_plane_intensity_km_per_mol": {"PBEsol": 93}}, {"assignment": "rock of CH₃ on Si", "at": "C110 C114 C118", "share_percent": 65, "mixed_with": "antisymmetric Si–C stretch of CH₃ on Si (31%)", "modes": 3, "harmonic_per_cm": {"r²SCAN+rVV10": 685, "rev-vdW-DF2": 670, "PBEsol": 661}, "range_per_cm": [670, 694], "harmonic_with_D_per_cm": 546, "normal_intensity_km_per_mol": {"r²SCAN+rVV10": 0.9, "rev-vdW-DF2": 0.9, "PBEsol": 1.0}, "in_plane_intensity_km_per_mol": {"PBEsol": 12}}, {"assignment": "symmetric Si–C stretch of CH₃ on Si", "at": "C110 C114 C118", "modes": 1, "harmonic_per_cm": {"r²SCAN+rVV10": 620, "rev-vdW-DF2": 602, "PBEsol": 609}, "harmonic_with_D_per_cm": 550, "normal_intensity_km_per_mol": {"r²SCAN+rVV10": 0.3, "rev-vdW-DF2": 0.3, "PBEsol": 0.5}, "in_plane_intensity_km_per_mol": {"PBEsol": 0.9}, "bond_Å": {"r²SCAN+rVV10": 1.864, "rev-vdW-DF2": 1.875, "PBEsol": 1.869}, "force_constant_eV_per_Å2": 14.9}], "strongest_left_out_for_their_coupling": ["skeletal bend at Si on three C and O", "Hf–Cl stretch of Cl on Hf"], "agreement": "rev-vdW-DF2's wavenumbers lie a mean 2.5% below r²SCAN+rVV10's, and it agrees on the order of 15 of 15 pairs of bands 20 to 200 cm⁻¹ apart. PBEsol's wavenumbers lie a mean 3.0% below r²SCAN+rVV10's, and it agrees on the order of 15 of 15 pairs of bands 20 to 200 cm⁻¹ apart.", "positions_Å": "Hf83 2.13 9.07 11.97; Hf93 -1.14 6.89 12.60; Hf97 -0.64 10.87 12.55; O107 1.06 9.98 13.57; Si109 1.25 10.29 15.20; C110 2.28 11.84 15.43; H111 3.26 11.77 14.94; H112 1.76 12.73 15.05; H113 2.47 12.01 16.49; C114 2.09 8.87 16.05; H115 1.57 7.93 15.85; H116 3.13 8.79 15.70; H117 2.11 9.02 17.13; C118 -0.48 10.62 15.80; H119 -1.11 9.73 15.69; H120 -0.49 10.91 16.86; H121 -0.97 11.46 15.28; Cl122 -0.80 6.97 15.02"}, "difference_spectrum": {"about": "r²SCAN+rVV10's harmonic spectrum of the moving groups alone, after the step less before, for a field along the normal, with Gaussian lines 20 cm⁻¹ wide at half height. These are its largest peaks above 950 cm⁻¹ that come from the bands given, each as the km/mol of one line of the same height. A band that only shifts makes a loss beside a gain, though one of the two can be too low or too weak to be listed. Gases aren't included. Nor are any groups that were held, whose intensities can change by as much or more, as an adsorbate screens or turns them.", "peaks": [{"per_cm": 3080, "gain": 6.2, "mostly": "antisymmetric C–H stretch of CH₃ on Si"}, {"per_cm": 3059, "gain": 5.3, "mostly": "C–H stretch of CH₃ on Si"}, {"per_cm": 3013, "gain": 1.8, "mostly": "symmetric C–H stretch of CH₃ on Si"}, {"per_cm": 2960, "gain": 2.4, "mostly": "symmetric C–H stretch of CH₃ on Si"}, {"per_cm": 1463, "gain": 4.3, "mostly": "antisymmetric deformation of CH₃ on Si"}, {"per_cm": 1269, "gain": 18, "mostly": "umbrella of CH₃ on Si"}]}, "notes": ["No bands were calculated before the step, where the reacting site has only bare atoms."], "run_times": ["r²SCAN+rVV10 relaxation in VASP, after a rough warm-up in PBEsol (122 atoms): 1,693 s on 32 vCPUs (AMD EPYC).", "r²SCAN+rVV10 force constants and dipole derivatives by finite differences in VASP, after a rough warm-up in PBEsol, 6 runs (122 atoms): 1,989 to 6,483 s each on 32 vCPUs (AMD EPYC, Intel Xeon).", "rev-vdW-DF2 relaxation in VASP, after a rough warm-up in PBEsol (122 atoms): 2,278 s on 16 vCPUs (AMD EPYC).", "rev-vdW-DF2 force constants and dipole derivatives by finite differences in VASP, after a rough warm-up in PBEsol, 3 runs (122 atoms): 5,396 to 8,730 s each on 16 vCPUs (AMD EPYC, Intel Xeon).", "PBEsol relaxation in VASP, after a rough warm-up in PBEsol (122 atoms): 2,242 s on 16 vCPUs (AMD EPYC).", "PBEsol force constants and dipole derivatives by finite differences in VASP, after a rough warm-up in PBEsol, 3 runs (122 atoms): 4,645 to 6,575 s each on 16 vCPUs (AMD EPYC).", "PBEsol Born charges by perturbation theory in VASP, after a rough warm-up in PBEsol (122 atoms): 9,412 s on 16 vCPUs (AMD EPYC)."]}